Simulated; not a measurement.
{"formula": "C3H8AgN5O2", "space_group": "P2_1", "property": "band gap", "method": {"name": "HSE06, without phonons or spin–orbit coupling, but for the values that name the coupling", "program": "dft", "known_error": ""}, "notes": ["Coordinates of k are in the reciprocal axes of the conventional cell."], "caution": "The crystal's structure or ground state is in some doubt; see the notes after the results.", "structure": {"cell": {"a": 3.551, "b": 11.623, "c": 8.718, "beta": 94.81}, "sites": [["Ag", "2a", 0.0295, 0.0014, 0.2982], ["C", "2a", 0.4, 0.9211, 0.8226], ["C", "2a", 0.4197, 0.5627, 0.3737], ["C", "2a", 0.4557, 0.5347, 0.2185], ["O", "2a", 0.2274, 0.7076, 0.146], ["O", "2a", 0.2694, 0.8532, 0.7206], ["N", "2a", 0.094, 0.3373, 0.608], ["N", "2a", 0.183, 0.1566, 0.19], ["N", "2a", 0.3621, 0.6105, 0.1082], ["N", "2a", 0.3829, 0.5954, 0.4976], ["N", "2a", 0.4206, 0.897, 0.9726], ["H", "2a", 0.004, 0.7224, 0.7971], ["H", "2a", 0.0086, 0.7708, 0.3306], ["H", "2a", 0.0167, 0.8327, 0.5039], ["H", "2a", 0.2256, 0.1497, 0.0765], ["H", "2a", 0.3767, 0.3248, 0.6081], ["H", "2a", 0.4282, 0.1844, 0.2466], ["H", "2a", 0.3236, 0.8215, 0.0163], ["H", "2a", 0.5454, 0.9551, 0.0468]], "relaxed_in": "r²SCAN+rVV10", "starting_structure": "a measured one from the Crystallography Open Database"}, "values": {"band_gap_eV": 3.5, "gap_type": "direct", "valence_top_at": "zone-boundary point k = (0.5, 0, 0)", "conduction_bottom_at": "zone-boundary point k = (0.5, 0, 0)", "least_direct_gap_eV": 3.5, "band_gap_with_spin_orbit_eV": 3.49}, "ground_state": {"method": "r²SCAN+rVV10", "program": "dft", "energy_above_hull_meV_per_atom": 240, "band_gap_eV": 2.32, "magnetic_order": "none"}, "notes_on_the_results": {"notes": ["The conduction bands are as low at the zone-boundary point k = (0.5, 0, −0.5), to within 0.01 eV.", "The gap with spin–orbit coupling is HSE06's, less the 0.01 eV that the coupling takes from the gap in r²SCAN on this structure.", "The remaining notes are on the crystal's structure and ground state.", "Its volume ends 10% smaller and its cell's a ends 7% shorter than in the measured structure from which it began. The calculation leaves out thermal and zero-point expansion."]}, "run_times": {"this_property": ["HSE06 single point with band energies (38 atoms, 28 k-points, bands at 6 k-points): 34 s on 16 vCPUs (AMD EPYC).", "r²SCAN single point (38 atoms, 24 k-points): 21 s on 4 vCPUs (AMD EPYC).", "r²SCAN single point (38 atoms, 132 k-points): 17 s on 16 vCPUs (AMD EPYC).", "r²SCAN single point with band energies, 2 runs (38 atoms, 24 k-points): 16 s (bands at 50 k-points) and 20 s (bands at 93 k-points) on 16 vCPUs (AMD EPYC).", "r²SCAN+SOC single point with band energies (38 atoms, 24 k-points, with a search for the band edges over many further k-points): 95 s on 16 vCPUs (AMD EPYC).", "Together these used 50 vCPU-minutes.", "Of these, the runs added for a study of the band edges with spin–orbit coupling (methods run: r²SCAN, r²SCAN+SOC) used 41 vCPU-minutes.", "A calculation may also rest on runs that weren't added for it."]}}